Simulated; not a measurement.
{"formula": "Ca4Mg[B4O6(OH)6](CO3)2", "space_group": "C2/m", "property": "effective masses", "method": {"name": "r²SCAN+rVV10 without spin–orbit coupling or phonons, as the bare bands' conductivity masses, averaged over each edge's carriers at 300 K", "program": "The DFT code and BoltzTraP2 26.3.1", "known_error": "We have no test on bands as narrow as its holes', whose masses depend strongly on the functional, and whose real carriers often hop as small polarons, while in our tests the electrons' masses of 12 semiconductors were 8% off HSE06's."}, "notes": ["A carrier's mass is the harmonic mean over directions.", "The distance to the next band is the least at one k-point, among the states within 0.1 eV of the edge.", "Values are capped at 50 mₑ. A heavier mass is only rough, and the interpolation's noise can make it far too light.", "Coordinates of k are in the reciprocal axes of the conventional cell.", "The remaining notes are on the crystal's structure and ground state.", "The gap in r²SCAN+rVV10 is typically 20 to 30% too narrow, by our tests."], "values": {"electron_mass_mₑ": 1.8, "electron_masses_by_direction_mₑ": {"along b": 1.3, "at 2° from c": 1.3, "at 2° from the normal to the bc plane": 8.2}, "electron_density_of_states_mass_mₑ": 1.8, "effective_density_of_conduction_states_at_300_K_per_cm3": 5.9e+19, "conduction_bottom_at": "Γ", "distance_to_the_next_conduction_band_eV": 0.7, "hole_mass_mₑ": 6.6, "hole_masses_by_direction_mₑ": {"along b": 4.3, "at 2° from c": 4.9, "at 2° from the normal to the bc plane": "over 50"}, "hole_density_of_states_mass_mₑ": 7.5, "effective_density_of_valence_states_at_300_K_per_cm3": 5.1e+20, "valence_top_at": "zone-boundary point k = (1, 0, −0.5)", "distance_to_the_next_valence_band_eV": 0.03}, "structure": {"cell": {"a": 17.284, "b": 8.53, "c": 4.447, "beta": 101.36}, "sites": [["Ca", "8j", 0.1569, 0.2332, 0.1441], ["Mg", "2a", 0, 0, 0], ["H", "4i", 0.2181, 0, 0.6792], ["H", "8j", 0.0073, 0.3967, 0.2107], ["B", "4h", 0, 0.2288, 0.5], ["B", "4i", 0.099, 0, 0.614], ["C", "4i", 0.3102, 0, 0.2543], ["O", "4i", 0.1025, 0, 0.3029], ["O", "4i", 0.1804, 0, 0.8138], ["O", "4i", 0.3533, 0, 0.0501], ["O", "8j", 0.0455, 0.3271, 0.3255], ["O", "8j", 0.0569, 0.138, 0.7189], ["O", "8j", 0.2128, 0.3679, 0.6494]], "relaxed_in": "r²SCAN+rVV10", "starting_structure": "a calculated one from the Materials Project"}, "ground_state": {"method": "r²SCAN+rVV10", "program": "dft", "energy_above_hull_meV_per_atom": 32, "magnetic_order": "none"}, "notes_on_the_results": {"notes": ["Holes, whose edge lies at the zone-boundary point k = (1, 0, −0.5): 4.30 mₑ along b, 4.88 at 2° from c and 66 at 2° from the normal to the bc plane, with a harmonic mean of 6.63. Their density-of-states mass, with all bands and valleys, is 7.49 mₑ. At the edge's own wavevector, the next band lies 0.18 eV lower. Among the states within 0.1 eV of the edge, that vertical distance falls to about 0.03 eV."]}, "run_times": {"this_property": ["r²SCAN+rVV10 single point with band energies, 6 runs (35 atoms, 32 k-points): from 8 s (bands at 1 k-point) to 50 s (bands at 320 k-points) on 16 vCPUs (AMD EPYC), summing to 2.8 min.", "BoltzTraP2, band interpolation and Boltzmann transport (35 atoms, 8 bands, 393 irreducible k-points): 7 s on 4 vCPUs (AMD EPYC).", "Together these used 46 vCPU-minutes."]}}